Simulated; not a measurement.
{"formula": "RbAg2AsCl8", "space_group": "P-1", "property": "Bader charges", "method": {"name": "r²SCAN+rVV10, with Bader's analysis of the density", "program": "our DFT code", "known_error": "In our tests on over 100 crystals, our DFT code's and VASP's mean charges of an element differed by 0.01 e in the median, and by about 0.3 e at most, in perchlorates, where our DFT code's match a calculation with all the electrons."}, "notes": ["Sites are numbered by element in the order of the structure's list, and are given only where an element's atoms differ by 0.05 e or more.", "A Bader charge is not an oxidation state: in a salt it's usually smaller, and in an alloy it also counts how the atoms share the space.", "Our own script averages the atoms' charges, and gives any maximum of the density on a bond between two like atoms of a non-metal or metalloid to those atoms.", "Electrons between the atoms, as in an electride, count as an atom's unless the density has a maximum there.", "The remaining notes are on the crystal's structure and ground state.", "r²SCAN+rVV10 puts Cu's and Ag's filled d levels too high, so such a compound's gap is typically 1 to 2 eV too narrow, and can close."], "caution": "The crystal's structure or ground state is in some doubt; see the notes after the results.", "structure": {"cell": {"a": 6.221, "b": 8.135, "c": 6.548, "alpha": 95.71, "beta": 97.46, "gamma": 110.28}, "sites": [["Rb", "1a", 0, 0, 0], ["Ag", "2i", 0.2979, 0.7673, 0.386], ["As", "1e", 0.5, 0.5, 0], ["Cl", "2i", 0.1327, 0.3566, 0.7742], ["Cl", "2i", 0.2681, 0.051, 0.4914], ["Cl", "2i", 0.2916, 0.4637, 0.2919], ["Cl", "2i", 0.4446, 0.7754, -0.0367]], "relaxed_in": "r²SCAN+rVV10", "starting_structure": "a calculated one from the Alexandria database"}, "values": {"mean_charges_e": {"Rb": 0.88, "Ag": 0.76, "As": 1.45, "Cl": -0.48}, "charges_of_unlike_sites_e": {"Cl1": -0.45, "Cl2": -0.48, "Cl3": -0.45, "Cl4": -0.54}, "mean_basin_volumes_Å3": {"Rb": 27.3, "Ag": 20.2, "As": 12.4, "Cl": 27.9}}, "ground_state": {"method": "r²SCAN+rVV10", "program": "our DFT code", "energy_above_hull_meV_per_atom": 96, "magnetic_order": "none"}, "notes_on_the_results": {"notes": ["The remaining notes are on the crystal's structure and ground state.", "The crystal's relaxation moved far from the starting structure."]}, "run_times": {"this_property": ["Our DFT code, r²SCAN+rVV10 single point with Bader charges (12 atoms, 288 k-points): 28 s on 16 vCPUs (Intel Xeon)."]}}